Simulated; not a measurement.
{"formula": "La3Co4", "space_group": "Immm", "property": "plasma frequency and Fermi velocity", "method": {"name": "r²SCAN", "program": "The DFT code and BoltzTraP2 26.3.1", "known_error": "In our tests on 28 metals, its plasma frequencies missed the measured ones by 13% in the median and were mostly too high, most of all in the magnets Fe and FeSn, at 1.7 and 2.6 times the measured."}, "notes": ["BoltzTraP2 interpolated the bands from 1453 irreducible k-points. The sums over the Fermi surface are at 300 K, without spin–orbit coupling. The plasma frequency is Drude's, unscreened. All electrons are taken to have one mean free path λ, which isn't calculated. Correlations that make electrons heavier are left out.", "These are the figures of the magnetic order that is given, and can change much with that order.", "The remaining notes are on the crystal's structure and ground state.", "r²SCAN puts the magnetic metals Cr, Fe and Co too low in energy beside many of their compounds, so one that has been made can seem unstable, most of all where that element is among its competing phases.", "r²SCAN can give a metal moments that are too large, or that the real one lacks, and can choose the wrong order."], "caution": "The crystal's structure or ground state is in some doubt; see the notes after the results.", "structure": {"cell": {"a": 4.017, "b": 4.379, "c": 17.447}, "sites": [["La", "2a", 0, 0, 0], ["La", "4j", 0.5, 0, 0.186], ["Co", "4i", 0, 0, 0.4333], ["Co", "4j", 0.5, 0, 0.3709]], "relaxed_in": "r²SCAN", "starting_structure": "a calculated one from the Alexandria database"}, "values": {"plasma_frequency_eV": 1.0, "rms_fermi_velocity_1e5_m_per_s": 1.77, "resistivity_times_mean_free_path_1e-16_ohm_m2": 93.3, "lowest_plasma_frequency_eV": 0.7, "highest_plasma_frequency_eV": 1.26, "resistivity_times_mean_free_path_along_best_axis_1e-16_ohm_m2": 61.9, "resistivity_times_mean_free_path_along_worst_axis_1e-16_ohm_m2": 160}, "ground_state": {"method": "r²SCAN", "program": "dft", "energy_above_hull_meV_per_atom": 91, "magnetic_order": "antiferromagnetic"}, "notes_on_the_results": {"notes": ["The plasma frequency is 1.26 eV along a, 0.96 along b and 0.70 along c, with a root mean square of 1.00. On their own k-mesh, these sums have 0.27 states per eV and atom at the Fermi level.", "The resistivity times λ is 61.9 × 10⁻¹⁶ Ω m² along a, 103 along b and 160 along c, with a harmonic mean of 93.3.", "The remaining notes are on the crystal's structure and ground state.", "In its magnetic order, a distortion strains the crystal by up to 0.4% and shifts atoms by up to 0.04 Å, which is averaged out in the structure that is given."]}, "run_times": {"this_property": ["r²SCAN single point with band energies, 11 runs (14 atoms, 288 k-points, spin-polarised): from 49 s (bands at 82 k-points) to 1.7 min (bands at 364 k-points) on 16 vCPUs (AMD EPYC), summing to 14 min.", "BoltzTraP2, band interpolation and Boltzmann transport, 4 runs (14 atoms, 18 bands): from 5 s (82 irreducible k-points) to 13 s (1,453 irreducible k-points) on 4 vCPUs (Intel Xeon), summing to 29 s.", "Together these used 3.8 vCPU-hours."]}}